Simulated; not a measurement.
{"formula": "NiCoS4", "space_group": "C2/m", "property": "relaxed structure and formation energy", "method": {"name": "r²SCAN+rVV10", "program": "dft", "known_error": "On layered crystals in our tests, it missed measured formation enthalpies by 0.08 eV per atom and volumes by 1.9% on average. Its competing phases and elements may have used any of our builds. Put on one zero, their energies agreed within 0.13 meV per atom in nine of ten, but about one magnetic run in fifty ended in another state."}, "notes": ["A learned potential took the relaxation's first steps, and DFT finished it. No distortion of lower symmetry was looked for, except any that an order of spins or orbitals brings, so the crystal may be unstable against one.", "The hull is built from a list of measured and predicted phases of these elements, in the same method. Most of those were relaxed by a learned potential and then loosely by DFT, which in a few left the potential's cell as it was.", "In our tests the cohesive energies of 22 transition metals missed by 0.4 eV per atom on average, and a compound carries its elements' errors in proportion.", "The states at the Fermi level are averaged over about 0.1 eV.", "A label such as S1 counts that element's sites, in the structure's order."], "values": {"formation_energy_eV_per_atom": -0.382, "energy_above_hull_meV_per_atom": 100, "cohesive_energy_eV_per_atom": 4.08, "band_gap_eV": 0.0, "states_at_fermi_level_per_eV_per_atom": 0.26, "unenhanced_sommerfeld_coefficient_mJ_per_K2_per_mol_of_atoms": 0.62, "density_g_per_cm3": 4.49, "volume_Å3_per_atom": 15.14, "magnetic_order": "none", "dimensions_of_bonding": 2, "is_polar": false, "nearest_neighbours_Å": {"Co–S": 2.22, "Ni–S": 2.25}, "neighbours": {"Ni": "6 S at 2.25 Å [NiS₆ octahedron, angles 83 to 97°]", "Co": "6 S (2 at 2.22 and 4 at 2.23 Å) [CoS₆ octahedron, angles 83 to 97°]", "S1": "2 Co at 2.23 Å and 1 Ni at 2.25 Å", "S2": "1 Co at 2.22 Å and 2 Ni at 2.25 Å"}, "shortest_distances_of_other_pairs_Å": {"Ni–Ni": 3.34, "Co–Co": 3.34, "Ni–Co": 3.34}, "lowest_mixture_of_other_formulas": [{"formula": "CoS2", "space_group": "Pa-3", "share_of_atoms": 0.5, "formation_energy_eV_per_atom": -0.504, "structure_is_from": "the Materials Project"}, {"formula": "NiS2", "space_group": "Pa-3", "share_of_atoms": 0.5, "formation_energy_eV_per_atom": -0.46, "structure_is_from": "the Materials Project"}], "energy_above_that_mixture_meV_per_atom": 100}, "structure": {"cell": {"a": 11.06, "b": 3.338, "c": 5.792, "beta": 121.84}, "sites": [["Ni", "2a", 0, 0, 0], ["Co", "2d", 0, 0.5, 0.5], ["S", "4i", 0.121, 0, 0.4581], ["S", "4i", 0.3793, 0, 0.0483]], "relaxed_in": "r²SCAN+rVV10", "before_relaxation": {"source": "a calculated one from the Alexandria database", "space_group": "C2/m", "cell": {"a": 11.153, "b": 3.372, "c": 5.858, "beta": 121.27}, "sites": [["Ni", "2a", 0, 0, 0], ["Co", "2d", 0, 0.5, 0.5], ["S", "4i", 0.1184, 0, 0.4533], ["S", "4i", 0.3817, 0, 0.0546]]}}, "notes_on_the_results": {"notes": ["Through its 6 S, Ni shares edges with 2 Ni and 4 Co. Through its 6 S, Co shares edges with 4 Ni and 2 Co.", "The strongest bonds, judged by their lengths, form layers, and the shortest contact between those is S–S at 3.09 Å.", "The formation energy is relative to ferromagnetic fcc Ni, ferromagnetic fcc Co (lower in r²SCAN+rVV10 than its usual form) and orthorhombic S₈.", "Another structure of this formula, one from the Materials Project in space group P2_1/c, lies 94 meV per atom below the crystal. That structure has a formation energy of −0.475 eV per atom and 14.5 Å³ per atom, and is listed with 12 atoms in its primitive cell. On its own mesh of k-points, that structure's gap is zero in r²SCAN+rVV10 (a full calculation may find another magnetic order, and a gap that differs by about 1 eV).", "No lower state came from starting with parallel or opposed spins."]}, "run_times": {"relaxation_and_ground_state": ["The learned potential PET-OMat, first guess at the structure, which DFT may not use (6 atoms): 13 s on 4 vCPUs (Intel Xeon).", "r²SCAN+rVV10 single point, 5 runs (6 atoms): from 11 s (96 k-points, spin-polarised) to 17 s (576 k-points, light settings) on 4 vCPUs (Intel Xeon), summing to 72 s.", "r²SCAN+rVV10 single point, 22 runs (spin-polarised, light settings): from 4 s (6 atoms, 560 k-points) to 28 s (12 atoms, 240 k-points) on 16 vCPUs, summing to 4.9 min.", "r²SCAN+rVV10 relaxation, 2 runs (6 atoms): 9 s (432 k-points, 7 steps) and 22 s (1,080 k-points, 6 steps) on 16 vCPUs (Intel Xeon).", "r²SCAN+rVV10 single point with band energies (6 atoms, 560 k-points, bands at 614 k-points): 16 s on 16 vCPUs (Intel Xeon).", "Together these used 97 vCPU-minutes."]}}